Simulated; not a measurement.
{"formula": "MgRh6GeAs3", "space_group": "P-6m2", "property": "optical response and colour of a metal", "method": {"name": "r²SCAN", "program": "dft", "known_error": "In our tests on 21 metals, its reflectance near 633 nm missed the measured one by 4 percentage points in the median, but by 19 to 28 in copper, TiN and AuAl₂, and in an earlier test by 38 in VN."}, "notes": ["The spectrum is that of independent particles, without local fields or spin–orbit coupling. The free electrons' damping isn't calculated, but taken as 0.1 eV. The transitions between bands are smeared by 0.1 eV, and their lifetimes, which would smooth peaks and dips, are left out.", "A reflectance is a flat surface's at normal incidence, and the colour is that of its mirror reflection in daylight. They and ε are means over polarisations. The film is free-standing and has that mean ε, and the sunlight is AM1.5G. The sphere is far smaller than the wavelength, and a value for a range is a mean over photon energy.", "The lowest plasmon is taken as the first energy at which ε₁ rises through zero with an ε₂ under 2, or under 5 if that zero is sharp. The strongest peak of energy loss can lie far higher. Over 8 eV ε₁ often grazes zero, so the plasmon can be many eV wide, and another zero could have counted. Its energy hasn't been tested against measurement."], "values": {"unscreened_plasma_energy_of_free_electrons_eV": 2.97, "least_unscreened_plasma_energy_over_polarisations_eV": 2.91, "polarisation_of_plasmon_and_onset": "none, as they are those of the mean ε", "lowest_plasmon_eV": 20.16, "interband_onset_eV": null, "reflectance_percent": {"450 nm": 49, "550 nm": 48, "633 nm": 50, "650 nm": 50}, "permittivity_at_633_nm": {"ε1": 4.4, "ε2": 19}, "interband_ε2": {"0.5 eV": 51, "0.75 eV": 38, "1 eV": 32, "1.25 eV": 27, "1.5 eV": 23, "2 eV": 19, "3 eV": 16, "5 eV": 8.6}, "colour_CIELAB": {"L*": 75, "a*": 3, "b*": -1, "C*": 3}, "sunlight_absorbed_by_an_opaque_piece_percent": 47, "daylight_through_a_10_nm_film_percent": 25, "width_of_hyperbolic_range_eV": 0.0, "absorption_of_a_small_sphere_in_water_um2_per_um3": {"400 to 700 nm": 13, "700 to 1350 nm": 5.0}, "mean_interband_ε2_from_800_to_2500_nm": 33}, "structure": {"cell": {"a": 7.287, "c": 3.612}, "sites": [["Mg", "1a", 0, 0, 0], ["Rh", "3j", 0.5358, 0.4642, 0], ["Rh", "3k", 0.1933, 0.8067, 0.5], ["Ge", "1c", "1/3", "2/3", 0], ["As", "3k", 0.8127, 0.1873, 0.5]], "relaxed_in": "r²SCAN", "starting_structure": "a calculated one, made by putting other elements into a structure from the Materials Project or the Crystallography Open Database and relaxing it with the learned potential PET-OMat"}, "ground_state": {"method": "r²SCAN", "program": "dft", "energy_above_hull_meV_per_atom": 3, "magnetic_order": "none"}, "notes_on_the_results": {"notes": ["The free electrons' plasma energy is 2.97 eV (2.9 across c and 3.1 along c). The mean ε₁ first rises through zero at 0.59 eV, but with an ε₂ of 51 that is too damped to count as a plasmon. The lowest zero that is sharp, or has little loss, is the plasmon at 20.16 eV.", "The mean ε₂ of the transitions between bands is already over 1 at 0.3 eV, the lowest energy that is looked at, so no onset is given. A clear window, in which it stays under 1 just above the plasmon, is looked for only where the plasmon lies under 5 eV.", "The absorption of a small sphere of it in water has no strong, clear peak between 0.5 and 5 eV, but rises to 59 μm² per μm³ by 5 eV. The sphere's plasmon needs ε₁ near −3.5 and a small ε₂.", "From 2.96 eV to 3.98 eV, ε₁ is negative for one polarisation and positive for another, and that is the widest of several such stretches. But to count as hyperbolic it has to be larger in size than ε₂ in both, and no such range is 0.05 eV wide. Within that stretch it comes nearest at 3.60 eV, where ε is −1.7 + 12i across c and 6.8 + 11i along c."]}, "run_times": {"this_property": ["r²SCAN single point with independent-particle optics (11 atoms, 432 k-points, 169 bands, k·p interpolation between the k-points): 2.2 min on 4 vCPUs (AMD EPYC)."]}}